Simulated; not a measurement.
{"formula": "Cs3K3GeI8", "space_group": "R-3m", "property": "relaxed structure and formation energy", "method": {"name": "r²SCAN+rVV10", "program": "our DFT code"}, "notes": ["A learned potential took the relaxation's first steps, and DFT finished it. No distortion of lower symmetry was looked for, except any that an order of spins or orbitals brings, so the crystal may be unstable against one.", "The values with spin–orbit coupling rest on a further run, with no atom moved. All the others leave it out. In our tests on six compounds, our DFT code and VASP differed by 0.01 eV per atom on average in the coupling's effect on the formation energy.", "The hull is built from a list of measured and predicted phases of these elements, in the same method. Most of those were relaxed by a learned potential and then loosely by DFT, which in a few left the potential's cell as it was.", "A label such as I1 counts that element's sites, in the structure's order.", "The formation energy is relative to bcc Cs, bcc K, diamond Ge and solid I₂.", "Our list of phases has no other structure of this formula, so none was compared.", "The gap of a halide in r²SCAN+rVV10 is typically 25 to 35% too narrow, by our tests.", "With spin–orbit coupling a gap in r²SCAN+rVV10 is usually too narrow, so it needn't be nearer the real one than the gap without."], "structure": {"cell": {"a": 9.959, "c": 26.353}, "sites": [["Cs", "9d", 0.5, 0, 0.5], ["K", "9e", 0.5, 0, 0], ["Ge", "3a", 0, 0, 0], ["I", "6c", 0, 0, 0.2592], ["I", "18h", 0.1461, 0.8539, 0.0658]], "relaxed_in": "r²SCAN+rVV10", "before_relaxation": {"source": "a calculated one from the Alexandria database", "space_group": "R-3m", "cell": {"a": 10.271, "c": 26.595}, "sites": [["Cs", "9d", 0.5, 0, 0.5], ["K", "9e", 0.5, 0, 0], ["Ge", "3a", 0, 0, 0], ["I", "6c", 0, 0, 0.2587], ["I", "18h", 0.1439, 0.8561, 0.0655]]}}, "values": {"formation_energy_eV_per_atom": -1.416, "energy_above_hull_meV_per_atom": 53, "cohesive_energy_eV_per_atom": 2.8, "band_gap_eV": 3.29, "gap_is_direct": false, "least_direct_gap_eV": 3.41, "density_g_per_cm3": 3.53, "volume_Å3_per_atom": 50.3, "magnetic_order": "none", "formation_energy_with_spin_orbit_eV_per_atom": -1.402, "band_gap_with_spin_orbit_eV": 3.15, "least_direct_gap_with_spin_orbit_eV": 3.26, "dimensions_of_bonding": 3, "is_polar": false, "nearest_neighbours_Å": {"Ge–I": 3.06, "K–I": 3.48, "Cs–I": 3.77}, "neighbours": {"Cs": "6 I (2 at 3.77 and 4 at 3.80 Å) [CsI₆ octahedron, angles 70 to 110°]", "K": "6 I (2 at 3.48 and 4 at 3.52 Å) [KI₆ octahedron, angles 75 to 105°]", "Ge": "6 I at 3.06 Å [GeI₆ octahedron]", "I1": "3 K at 3.48 Å and 3 Cs at 3.77 Å", "I2": "1 Ge at 3.06 Å, 2 K at 3.52 Å and 2 Cs at 3.80 Å"}, "lowest_mixture_of_other_formulas": [{"formula": "KI", "space_group": "Fm-3m", "share_of_atoms": 0.4, "formation_energy_eV_per_atom": -1.693, "structure_is_from": "the Materials Project"}, {"formula": "CsGeI3", "space_group": "R3m", "share_of_atoms": 0.333, "formation_energy_eV_per_atom": -0.933, "structure_is_from": "the Materials Project"}, {"formula": "CsI", "space_group": "Pm-3m", "share_of_atoms": 0.267, "formation_energy_eV_per_atom": -1.802, "structure_is_from": "the Materials Project"}], "energy_above_that_mixture_meV_per_atom": 53}, "notes_on_the_results": {"notes": ["No moments survive from a start with parallel spins.", "The band gap is indirect, from the zone-boundary point k = (0, 0.5, 1) to the zone-boundary point k = (0, 0, 1.5). The least direct gap lies at the zone-boundary point k = (0, 0, 1.5). Here k is in the reciprocal axes of the conventional cell."], "on_the_method": {"known_error": "On compounds with a large volume per atom in our tests, it missed measured formation enthalpies by 0.06 eV per atom and volumes by 1.7% on average. Its competing phases and elements may have used any of our builds. Put on one zero, their energies agreed within 0.13 meV per atom in nine of ten, but about one magnetic run in fifty ended in another state."}}, "run_times": {"relaxation_and_ground_state": ["The learned potential PET-MAD, first guess at the structure, which DFT may not use (15 atoms): 25 s on 4 vCPUs (Intel Xeon).", "Our DFT code, r²SCAN+rVV10 single point, 2 runs (15 atoms): 13 s (2×2×2 k-mesh) and 36 s (16 k-points, spin-polarised) on 4 vCPUs (Intel Xeon).", "Our DFT code, r²SCAN+rVV10 relaxation, 2 runs (15 atoms): 15 s (4×4×4 k-mesh, 2 steps) and 16 s (16 k-points, 5 steps) on 16 vCPUs (Intel Xeon).", "Our DFT code, r²SCAN+rVV10 single point with band energies, 2 runs (15 atoms, 16 k-points): 16 s (bands at 26 k-points) and 16 s (bands at 32 k-points) on 16 vCPUs (Intel Xeon).", "Our DFT code, r²SCAN+rVV10+SOC single point with band energies, 2 runs (15 atoms, 2×2×2 k-mesh): 26 s (bands at 9 k-points) and 26 s (with a search for the band edges over many further k-points) on 16 vCPUs (Intel Xeon).", "Together these used 36 vCPU-minutes."]}}